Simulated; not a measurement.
{"formula": "Ba3InAlSn2", "space_group": "Imm2", "property": "orbital make-up of the electronic states", "method": {"name": "r²SCAN, with Löwdin's projections of the states", "program": "our DFT code", "known_error": "In our tests on 61 crystals, our DFT code and VASP agreed within 0.05 eV on a centre and 1 point on a share nine times in ten, but another choice of orbitals often changes a share by 10 to 60% of itself, and typically moves a centre by 0.1 eV, or by 0.3 for an early metal's d and 0.7 for a metal's p."}, "notes": ["Our DFT code projects the states on free atoms' orbitals, made orthogonal by Löwdin's method, and our own script averages over energy, so counts and shares are approximate.", "A shell's centre is the mean energy of the middle 80% of its filled states, over all its element's atoms, and its marks are the means around their 10% and 90% points. Its count includes its share of the bonds, so a formally empty shell has one too.", "Energies are from the Fermi level, and states are counted down to −17 eV. A shell may have gaps between its marks, so its centre is a mean and needn't be a level. Weight in a distant band can pull a mark far out, and the centre too.", "Densities of states are of both spins, and are converged to about 5%, except beside narrow peaks and in dips. Those at the Fermi level are averaged over about 0.1 eV, so beside a steep edge they take in its tail.", "The rest of the states lies in shells that aren't named, such as most elements' outer s, or in no orbital, as between the atoms. Most metals' empty p shells aren't projected on, so their neighbours' counts and shares take in part of that weight.", "The empty d shell of Ba is projected on for the shares, and not for the counts.", "The d shell of Ba is wide enough to take in part of the neighbours' states, so its weight at the Fermi level can be too high.", "These states are calculated without spin–orbit coupling, which would split Ba 5p, In 5p and Sn 5p."], "values": {"filled_shells": {"Ba 5p": {"electrons_per_atom": 6.0, "centre_eV": -14.15, "lower_mark_eV": -14.4, "upper_mark_eV": -13.9}, "In 5s": {"electrons_per_atom": 1.2, "centre_eV": -5.84, "lower_mark_eV": -8.0, "upper_mark_eV": -3.0}, "In 5p": {"electrons_per_atom": 2.6, "centre_eV": -2.26, "lower_mark_eV": -7.5, "upper_mark_eV": -0.5}, "Al 3p": {"electrons_per_atom": 2.5, "centre_eV": -2.4, "lower_mark_eV": -7.6, "upper_mark_eV": -0.5}, "Sn 5s": {"electrons_per_atom": 1.5, "centre_eV": -7.12, "lower_mark_eV": -8.1, "upper_mark_eV": -4.1}, "Sn 5p": {"electrons_per_atom": 3.7, "centre_eV": -1.68, "lower_mark_eV": -4.4, "upper_mark_eV": -0.7}}, "states_at_the_fermi_level_per_eV_per_atom": 0.36, "mean_states_per_eV_per_atom_in_ranges_from_the_fermi_level": {"−1.5 to 0 eV": 0.67, "−0.3 to 0 eV": 0.31, "0 to 0.3 eV": 0.34, "0 to 1.5 eV": 0.59}, "shares_at_the_fermi_level_percent": {"Ba 5d": 58, "Sn 5p": 13, "Al 3p": 10, "In 5p": 10, "In 5s": 2, "the rest": 6}, "states_at_the_fermi_level_per_eV_per_atom_of_its_element": {"Ba 5d": 0.49, "In 5s": 0.041, "In 5p": 0.26, "Al 3p": 0.26, "Sn 5s": 0.006, "Sn 5p": 0.16}}, "structure": {"cell": {"a": 4.683, "b": 5.29, "c": 21.038}, "sites": [["Ba", "2a", 0, 0, 0], ["Ba", "2a", 0, 0, 0.3649], ["Ba", "2b", 0, 0.5, 0.6811], ["In", "2b", 0, 0.5, 0.2425], ["Al", "2b", 0, 0.5, 0.1167], ["Sn", "2a", 0, 0, 0.5454], ["Sn", "2a", 0, 0, 0.823]], "relaxed_in": "r²SCAN", "starting_structure": "a calculated one from the Open Quantum Materials Database"}, "ground_state": {"method": "r²SCAN", "program": "our DFT code", "energy_above_hull_meV_per_atom": 9, "magnetic_order": "none"}, "notes_on_the_results": {"notes": ["Within 1.5 eV of the Fermi level the density of states, per eV and atom and averaged over about 0.1 eV, is highest (1.21) at −1.05 eV. It stays above half of that from −2.12 to −0.63 eV, which reaches beyond those 1.5 eV. Within 1.5 eV of the Fermi level it is lowest (0.26) at −0.30 eV."]}, "run_times": {"this_property": ["Our DFT code, r²SCAN single point with density of states, 2 runs (7 atoms, 8×8×8 k-mesh, 15×15×15 k-mesh for the density of states): 96 s to 1.8 min each on 16 vCPUs (AMD EPYC).", "Of these, the runs added for the analysis of the shells (methods run: r²SCAN) used 26 vCPU-minutes.", "Of these, the runs added for the analysis of the Fermi level (methods run: r²SCAN) used 29 vCPU-minutes.", "A calculation may also rest on runs that weren't added for it."]}}